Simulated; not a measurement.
{"formula": "CeRuS3", "space_group": "Pnma", "property": "spin–orbit splittings at the band edges", "method": {"name": "r²SCAN with spin–orbit coupling", "program": "dft", "known_error": "In our tests on 11 semiconductors with no atom heavier than tellurium, r²SCAN's split-off energies were typically 5% under the measured ones (in Carrier and Wei, arXiv:cond-mat/0403409), while its gaps are usually too narrow, and its spin splittings have had only one test against measurement (Sakano et al., arXiv:1205.3005)."}, "notes": ["The bands, and so the gap, were made self-consistent with spin–orbit coupling, with no atom moved.", "The crystal has an inversion, which with time reversal keeps every level twofold, so no band's spins are split.", "Coordinates of k are in the reciprocal axes of the conventional cell.", "The remaining notes are on the crystal's structure and ground state.", "r²SCAN leaves the 4f electron of trivalent Ce at the Fermi level, which can make an insulator a metal. A partly filled 4f shell has several states in r²SCAN, and a calculation can end in one that is up to 0.1 eV per atom above the lowest."], "caution": "The crystal's structure or ground state is in some doubt; see the notes after the results.", "structure": {"cell": {"a": 6.936, "b": 8.907, "c": 6.008}, "sites": [["Ce", "4c", 0.1152, 0.25, 0.4371], ["Ru", "4a", 0, 0, 0], ["S", "4c", 0.463, 0.25, 0.6397], ["S", "8d", 0.1856, 0.5544, 0.6591]], "relaxed_in": "r²SCAN", "starting_structure": "a guess, made by putting other elements into another crystal's structure, and relaxing or resizing it with learned potentials"}, "values": {"r²SCAN_gap_without_the_coupling_eV": 0.37, "r²SCAN_gap_with_the_coupling_eV": 0.3, "valence_top_at": "zone-boundary point k = (0.5, 0, 0.5)", "conduction_bottom_at": "zone-boundary point k = (0.5, 0, 0.5)", "valence_spin_splitting_meV": 0, "valence_spin_splitting_coefficient_α_eV_Å": 0, "conduction_spin_splitting_meV": 0, "conduction_spin_splitting_coefficient_α_eV_Å": 0}, "ground_state": {"method": "r²SCAN", "program": "dft", "energy_above_hull_meV_per_atom": 88, "magnetic_order": "none"}, "notes_on_the_results": {"notes": ["Without the coupling, neither edge is a threefold level that lies clear of the other bands, so no split-off energy is given.", "The remaining notes are on the crystal's structure and ground state.", "In r²SCAN, a gap as narrow as this crystal's is often half the real one, or less.", "Its Ce comes out tetravalent, with no moment, which is doubtful in a compound without N, O, F or Cl: in our tests Ce was trivalent in all 30 such compounds that had a gap and a measured structure, though most of their formulas ask for that. So the real crystal, if it exists, may have moments on Ce, and then a narrower gap or none, whatever the method's usual error."]}, "run_times": {"this_property": ["r²SCAN+SOC single point with band energies (20 atoms, 54 k-points, with a search for the band edges over many further k-points): 15 s on 16 vCPUs (AMD EPYC)."]}}